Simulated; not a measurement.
{"formula": "Sc2C", "space_group": "P-3m1", "property": "a calculation that gave no result", "of": {"calculation": "a search for hops in a learned potential", "settings": {"ion": "Sc", "by": "interstitial"}}, "method": {"name": "a search for hops in a learned potential, for the crystal as relaxed in r²SCAN", "program": "UPET 0.3.1, and the DFT code"}, "notes": ["The remaining notes are on the crystal's structure and ground state.", "A real form can lie above another if it is made at high pressure or temperature. DFT can also misrank two forms, as r²SCAN puts rutile above anatase, and hcp Co above bcc."], "caution": "The crystal's structure or ground state is in some doubt; see the notes after the results.", "structure": {"cell": {"a": 3.338, "c": 5.611}, "sites": [["Sc", "2d", "1/3", "2/3", 0.2185], ["C", "1a", 0, 0, 0]], "relaxed_in": "r²SCAN", "starting_structure": "a calculated one from the Materials Project"}, "ground_state": {"method": "r²SCAN", "program": "dft", "energy_above_hull_meV_per_atom": 26, "magnetic_order": "antiferromagnetic"}, "notes_on_the_results": {"notes": ["No barrier is given for interstitial Sc, since the search in the learned potential failed to reach the saddle of a hop that may decide the barrier. So DFT had no sound path to calculate. The search ran in the learned potential PET-OMat, in a supercell of 54 atoms that repeats every 10.0 Å, with the crystal's lattice held. The interstitial and its saddles were then relaxed again in a cell of 324 atoms (17.3 Å), whose energies are given. The interstitial is at (0.00, 0.00, 0.46), with 1 C at 2.32 Å and 6 Sc at 2.60 to 2.81 Å. Energies are counted from the interstitial's lowest form. The lowest hops are one in which 2 atoms move together, by 2.35 and 2.35 Å, with its saddle at 0.93 eV; one of 3.34 Å along a, at 0.97 eV in the smaller cell; one in which 2 atoms move together, by 4.09 and 2.35 Å, at 1.19 eV in the smaller cell; one of 5.61 Å along c, at 2.17 eV in the smaller cell; one in which 2 atoms move together, by 5.41 and 4.27 Å, at 2.19 eV in the smaller cell. A saddle that is given only for the smaller cell couldn't be followed into the larger. Of 10 candidate hops, 7 were followed to a saddle. As the potential relaxes them, without DFT, the hops that it followed to a saddle cross the crystal in the ab plane at 0.93 eV, which is at best an upper limit. That figure doesn't count as a value. As the potential relaxes it, a form of the interstitial has equivalent places 0.5 Å apart, which the search counts as one. No saddle was sought for the step between them, so if the path needs that step, the barrier may be higher. Halfway along, and roughly relaxed by the potential in the smaller cell, one hop whose saddle wasn't reached lies at 0.02 eV. The search broke down there, so that is no result. Its band had its highest image at 22.73 eV when given up, which is no result either. Every barrier, place, length and energy here, but the perfect crystal's, comes from structures that the learned potential relaxed and DFT didn't. Fixed settings of the search for hops, unless a run says otherwise: BFGS relaxes the defect's forms to 0.015 eV/Å or for 150 steps, whichever comes first. Each hop is first relaxed halfway along, in up to 5 of the roomiest ways past the atoms in between. Only hops that may bear on a barrier, and a few more, get a band, by one of those ways. Another way gets one only if its middle lies below that band's top, so a lower way can be missed. A band starts with 5 to 9 images between its ends, and has springs of 1 eV/Å² and the improved tangent. FIRE moves it to 0.3 eV/Å or for 25 steps, and then, with its top image climbing and looser limits for the others, to 0.04 eV/Å or for 80 steps. A band that passes a resting place is split there. A top image that hasn't settled is then moved on its own, by BFGS. A hop is given up if its ends relax to other places, if over 0.12 eV/Å is left on its top image, or if an atom jumps over 2.2 Å between images. In a larger cell BFGS relaxes each form and saddle to 0.01 eV/Å or for 110 steps, with a saddle kept from moving along its band. Any band still running 120 minutes into the search is stopped, and so is any relaxation at 180 minutes. Within one search, any second potential only recalculates the energies, with no atom moved, and its figures aren't given here.", "The remaining notes are on the crystal's structure and ground state.", "The crystal lies 26 meV per atom above another structure of this formula, one built by analogy with a form of Lu₂C, in space group R-3m.", "Only some starts reach its moments, and DFT often gives such a metal moments that the real one lacks, so this one's may not be real."]}, "run_times": {"this_calculation": ["The learned potential PET-OMat, relaxations and nudged elastic bands for an interstitial's hops, then single points of the smaller cell in MACE-MPA-0 (55 atoms, at least 7 paths, minima and saddles relaxed again with 325 atoms): 54 min on 16 vCPUs (AMD EPYC)."]}}